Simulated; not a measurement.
{"formula": "MnAu3Ga", "space_group": "Cmcm", "property": "electric field gradients and quadrupole couplings", "method": {"name": "r²SCAN", "program": "dft", "known_error": "These runs use the DFT code's usual PAW data, as the ground state did."}, "notes": ["The gradients are for atoms at rest. Vzz is the tensor's principal value of largest size. A coupling is the size of eQVzz/h, for the isotope's tabulated quadrupole moment Q (Stone, IAEA, INDC(NDS)-0833, 2021). A site's number counts its element's sites in the structure's order.", "Spin–orbit coupling is left out, which can move the gradients at and beside Au. In our tests it moved some heavy elements' by next to nothing, and Bi's in Bi₂Se₃ by over half.", "The gradients are those of the magnetic state, whose order, uneven filling of the orbitals or slight distortion can give a site a gradient or an asymmetry that the structure's symmetry forbids. Where it makes a site's atoms differ, the largest is given. An NQR line leaves out the hyperfine field of that order, which would split it.", "The remaining notes are on the crystal's structure and ground state.", "r²SCAN can give a metal moments that are too large, or that the real one lacks, and can choose the wrong order."], "caution": "Some of these results are doubtful; see the notes after them.", "structure": {"cell": {"a": 4.826, "b": 14.362, "c": 4.82}, "sites": [["Mn", "4c", 0, 0.1495, 0.25], ["Au", "4c", 0, 0.5557, 0.25], ["Au", "4c", 0, 0.7502, 0.25], ["Au", "4c", 0, 0.9457, 0.25], ["Ga", "4c", 0, 0.354, 0.25]], "relaxed_in": "r²SCAN", "starting_structure": "a calculated one from the Alexandria database"}, "values": {"sites": {"Mn": {"Vzz_1e21_V_per_m2": -0.7, "asymmetry": 0.15, "isotope": "55Mn", "quadrupole_coupling_size_MHz": 5.61, "highest_NQR_line_MHz": 1.67}, "Au1": {"Vzz_1e21_V_per_m2": -11.1, "asymmetry": 0.16, "Vzz_axis": "along b (along its bonds to Au and Ga)", "isotope": "197Au", "quadrupole_coupling_size_MHz": 147, "highest_NQR_line_MHz": 73.7}, "Au2": {"Vzz_1e21_V_per_m2": -20.4, "asymmetry": 0.03, "Vzz_axis": "along b (towards a neighbouring Au)", "isotope": "197Au", "quadrupole_coupling_size_MHz": 270, "highest_NQR_line_MHz": 135}, "Au3": {"Vzz_1e21_V_per_m2": -14.0, "asymmetry": 0.27, "Vzz_axis": "along b (along its bonds to Au and Mn)", "isotope": "197Au", "quadrupole_coupling_size_MHz": 185, "highest_NQR_line_MHz": 93.5}, "Ga": {"Vzz_1e21_V_per_m2": -1.1, "asymmetry": 0.55, "isotope": "69Ga", "quadrupole_coupling_size_MHz": 4.56, "highest_NQR_line_MHz": 2.39}}}, "ground_state": {"method": "r²SCAN", "program": "dft", "energy_above_hull_meV_per_atom": 56, "magnetic_order": "antiferromagnetic"}, "notes_on_the_results": {"notes": ["By Löwdin's projections in the DFT code, Au1's d orbitals hold 9.68 electrons, and dxy + dx²−y² − (dxz + dyz)/2 − dz² is +0.02, with z along the axis of Vzz; Au2's d orbitals hold 9.66 electrons, and dxy + dx²−y² − (dxz + dyz)/2 − dz² is +0.02, with z along the axis of Vzz; Au3's d orbitals hold 9.69 electrons, and dxy + dx²−y² − (dxz + dyz)/2 − dz² is +0.01, with z along the axis of Vzz. These counts move charge from anions to cations, so they compare only between sites with like neighbours, and to about 0.03 electron. A positive imbalance makes Vzz more positive, but uneven p orbitals, which aren't counted, often outweigh it.", "The gradient at Au1, Au2 and Au3 is less sure than the known error says. Those of linear gold(I) were 11 to 38% too small, and those of square-planar gold(III) up to 1.9 mm/s off, most of all where the measured one is near zero.", "At Mn and Ga, a coarser mesh of k-points may change the gradient by up to a quarter, or by 0.04 × 10²¹ V/m² where it is small."]}, "run_times": {"this_property": ["r²SCAN single point with electric field gradients (20 atoms, 616 k-points, spin-polarised): 61 s on 16 vCPUs (AMD EPYC).", "r²SCAN single point with electric field gradients on a coarser k-mesh as a check (20 atoms, 270 k-points, spin-polarised): 57 s on 16 vCPUs (Intel Xeon).", "r²SCAN single point (20 atoms, 270 k-points, spin-polarised): 67 s on 16 vCPUs (Intel Xeon).", "Together these used 49 vCPU-minutes."]}}